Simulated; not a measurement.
{"formula": "CsIO3", "space_group": "Pmn2_1", "property": "band gap under pressure", "method": {"name": "r²SCAN, from cells of slightly less and more volume with the shape and atoms relaxed, at 0 K", "program": "dft", "known_error": "In our tests of r²SCAN on nine mostly stiff crystals without moments, the gap's dE/d ln V was on average 1.0 eV from the measured one and its dE/dP 7 meV per GPa, though a soft crystal's error per GPa can be many times that."}, "notes": ["The slopes leave out spin–orbit coupling, which can change them.", "The remaining notes are on the crystal's structure and ground state.", "The gap in r²SCAN is typically 20 to 30% too narrow, by our tests."], "values": {"gap_slope_with_pressure_meV_per_GPa": -150, "gap_slope_with_log_volume_eV": 3.44, "least_direct_gap_slope_with_log_volume_eV": 3.44, "hydrostatic_bulk_modulus_GPa": 23.0}, "structure": {"cell": {"a": 6.644, "b": 4.676, "c": 6.636}, "sites": [["Cs", "2a", 0, 0.0041, 0], ["I", "2a", 0, 0.522, 0.4829], ["O", "2a", 0, 0.9066, 0.5185], ["O", "4b", 0.2095, 0.4865, 0.3095]], "relaxed_in": "r²SCAN", "starting_structure": "a calculated one from the Materials Project"}, "ground_state": {"method": "r²SCAN", "program": "dft", "energy_above_hull_meV_per_atom": 0, "band_gap_eV": 3.43, "band_gap_with_spin_orbit_eV": 3.35, "magnetic_order": "none"}, "notes_on_the_results": {"notes": ["With 2% less and more volume (steps of 0.02 in ln V), and the shape and atoms relaxed, the pressure changes by +0.49 and −0.43 GPa, which is a bulk modulus of 23.0 GPa. Each 1% of volume changes a by 0.29%, b by 0.33% and c by 0.38%.", "The r²SCAN gap changes by −70 meV when squeezed and by +67 meV when stretched, so dE/d ln V is 3.44 eV and dE/dP is −149.8 meV per GPa.", "The gap stays direct, so the least direct gap has nearly the same slope."]}, "run_times": {"this_property": ["r²SCAN relaxation in a fixed cell, 6 runs (10 atoms, 200 k-points): from 11 s (3 steps) to 22 s (5 steps) on 16 vCPUs (AMD EPYC), summing to 88 s.", "r²SCAN single point with band energies, 3 runs (10 atoms, 48 k-points): from 17 s (bands at 54 k-points) to 18 s (bands at 57 k-points) on 4 vCPUs (AMD EPYC), summing to 52 s.", "Together these used 27 vCPU-minutes."]}}